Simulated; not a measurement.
{"material": "amorphous Ca₀.₈Zr₀.₂O₁.₂ on GaN", "family": "amorphous insulators on GaN and silicon carbide", "design": {"channel": "GaN", "host": "Ca", "guest": "Zr", "share": 0.2, "nitrogen": 0}, "what": "one periodic stack of amorphous Ca₀.₈Zr₀.₂O₁.₂ and GaN(0001), with two interfaces", "formula": "Ca40Ga120Zr10H18N120O69", "method": "Quenched from the melt with the learned potential PET-MAD, and partly relaxed in r²SCAN with the channel's inner planes held. The barriers use this stack's line-up, HSE06 edges for the channel, and dielectric-dependent PBE0 edges for the vibrating glass. The channel is two mirrored halves, whose backs are capped with hydrogen and face each other across a gap.", "check_against_measurements": {"summary": "Barriers for holes were compared with 18 photoemission values from three groups, mostly of simple oxides on GaN. A change of insulator within one group's values was 0.63 eV off, against 1.03 eV for predicting no change, but among the metal oxides alone it was hardly better than predicting no change. Barriers for electrons failed the same check (1.6 eV off, no better than no change), and oxynitrides, the interface's own dipole and the other properties are unchecked.", "properties": {"barrier for holes": {"bar": "missed, with an error in a change of 0.63 eV, where 0.5 was allowed and predicting no change gives 1.03", "least_change_taken_as_resolved": "0.65 eV"}}, "failed": {"barrier for electrons": "an error in a change of 1.63 eV, against a bar of 0.50 and 1.60 for predicting no change"}}, "known_limit": "Against 12 measured cases on GaN and SiC, ten of this method's conduction edges were within about 0.8 eV, as often high as low. MgO's was about 3 eV too low, and that of an oxide of Al and Ti 1.5 eV too high. So a change in the barrier for electrons between insulators was no better than predicting none.", "caveats": ["By our own rule, a cell is partly crystallised if its cations' strongest Bragg peak is over half a perfect crystal's. Glassy ones have 0.15 to 0.4 of it, and some lie between.", "The hybrid's gaps of these glasses can miss those of real films by about 2 eV either way. Silica's is 9.9 eV against a measured 8.9 (Afanas'ev and Stesmans, 2000), and MgO's barriers on GaN are 2.3 eV for holes and 0.1 for electrons, against a measured 1.2 and 2.8 (Supardan and colleagues, 2019)."], "quench_ps": 13.8, "partly_crystallised": false, "strongest_bragg_peak_of_the_cations": 0.486, "barriers_ev": {"electrons": 1.886, "holes": 0.294}, "r2scan_gap_at_one_k_point_ev": 1.692, "largest_force_left_ev_angstrom": 0.086, "structure_from_learned_potential": {"lattice_angstrom": [[9.567, 5.524, 0.0], [-9.567, 5.524, 0.0], [0.0, 0.0, 51.356]], "sites_fractional": [["Ga", 0.9919, 0.5028, 0.5484], ["Ga", 0.1678, 0.8316, 0.539], ["Ga", 0.9927, 0.9939, 0.5489], ["Ga", 0.1737, 0.3502, 0.5479], ["Ga", 0.3345, 0.6752, 0.5475], ["Ga", 0.3185, 0.1622, 0.5499], ["Ga", 0.5067, 0.4975, 0.5468], ["Ga", 0.6554, 0.8321, 0.5479], ["Ga", 0.5034, 0.0067, 0.5455], ["Ga", 0.6617, 0.3265, 0.547], ["Ga", 0.8308, 0.6684, 0.5371], ["Ga", 0.8392, 0.1634, 0.5473], ["N", 0.1624, 0.6623, 0.5334], ["N", 0.3306, 0.0034, 0.5342], ["N", 0.1571, 0.1689, 0.5358], ["N", 0.3436, 0.5107, 0.5345], ["N", 0.4962, 0.8376, 0.533], ["N", 0.4915, 0.323, 0.5346], ["N", 0.6648, 0.6706, 0.5331], ["N", 0.8282, 0.9915, 0.5342], ["N", 0.6736, 0.1683, 0.5335], ["N", 0.8264, 0.4982, 0.5331], ["N", 0.0016, 0.8345, 0.5326], ["N", 0.0008, 0.3404, 0.5351], ["Ga", 0.1664, 0.6635, 0.4951], ["Ga", 0.3358, 0.0036, 0.4954], ["Ga", 0.1656, 0.1676, 0.4972], ["Ga", 0.3345, 0.5012, 0.4964], ["Ga", 0.4996, 0.8337, 0.4957], ["Ga", 0.4986, 0.3314, 0.4966], ["Ga", 0.663, 0.6673, 0.4948], ["Ga", 0.8323, 0.9988, 0.4965], ["Ga", 0.6686, 0.167, 0.4959], ["Ga", 0.8326, 0.4966, 0.4949], ["Ga", 0.001, 0.8362, 0.4938], ["Ga", 0.0002, 0.3336, 0.4968], ["N", 0.0, 0.5, 0.4833], ["N", 0.1667, 0.8333, 0.4833], ["N", 0.0, 0.0, 0.4833], ["N", 0.1667, 0.3333, 0.4833], ["N", 0.3333, 0.6667, 0.4833], ["N", 0.3333, 0.1667, 0.4833], ["N", 0.5, 0.5, 0.4833], ["N", 0.6667, 0.8333, 0.4833], ["N", 0.5, 0.0, 0.4833], ["N", 0.6667, 0.3333, 0.4833], ["N", 0.8333, 0.6667, 0.4833], ["N", 0.8333, 0.1667, 0.4833], ["Ga", 0.0, 0.5, 0.4452], ["Ga", 0.1667, 0.8333, 0.4452], ["Ga", 0.0, 0.0, 0.4452], ["Ga", 0.1667, 0.3333, 0.4452], ["Ga", 0.3333, 0.6667, 0.4452], ["Ga", 0.3333, 0.1667, 0.4452], ["Ga", 0.5, 0.5, 0.4452], ["Ga", 0.6667, 0.8333, 0.4452], ["Ga", 0.5, 0.0, 0.4452], ["Ga", 0.6667, 0.3333, 0.4452], ["Ga", 0.8333, 0.6667, 0.4452], ["Ga", 0.8333, 0.1667, 0.4452], ["N", 0.1667, 0.6667, 0.4327], ["N", 0.3333, 1.0, 0.4327], ["N", 0.1667, 0.1667, 0.4327], ["N", 0.3333, 0.5, 0.4327], ["N", 0.5, 0.8333, 0.4327], ["N", 0.5, 0.3333, 0.4327], ["N", 0.6667, 0.6667, 0.4327], ["N", 0.8333, 1.0, 0.4327], ["N", 0.6667, 0.1667, 0.4327], ["N", 0.8333, 0.5, 0.4327], ["N", 0.0, 0.8333, 0.4327], ["N", 1.0, 0.3333, 0.4327], ["Ga", 0.1667, 0.6667, 0.3946], ["Ga", 0.3333, 1.0, 0.3946], ["Ga", 0.1667, 0.1667, 0.3946], ["Ga", 0.3333, 0.5, 0.3946], ["Ga", 0.5, 0.8333, 0.3946], ["Ga", 0.5, 0.3333, 0.3946], ["Ga", 0.6667, 0.6667, 0.3946], ["Ga", 0.8333, 1.0, 0.3946], ["Ga", 0.6667, 0.1667, 0.3946], ["Ga", 0.8333, 0.5, 0.3946], ["Ga", 0.0, 0.8333, 0.3946], ["Ga", 1.0, 0.3333, 0.3946], ["N", 0.0, 0.5, 0.3822], ["N", 0.1667, 0.8333, 0.3822], ["N", 0.0, 0.0, 0.3822], ["N", 0.1667, 0.3333, 0.3822], ["N", 0.3333, 0.6667, 0.3822], ["N", 0.3333, 0.1667, 0.3822], ["N", 0.5, 0.5, 0.3822], ["N", 0.6667, 0.8333, 0.3822], ["N", 0.5, 0.0, 0.3822], ["N", 0.6667, 0.3333, 0.3822], ["N", 0.8333, 0.6667, 0.3822], ["N", 0.8333, 0.1667, 0.3822], ["Ga", 0.0, 0.5, 0.344], ["Ga", 0.1667, 0.8333, 0.344], ["Ga", 0.0, 0.0, 0.344], ["Ga", 0.1667, 0.3333, 0.344], ["Ga", 0.3333, 0.6667, 0.344], ["Ga", 0.3333, 0.1667, 0.344], ["Ga", 0.5, 0.5, 0.344], ["Ga", 0.6667, 0.8333, 0.344], ["Ga", 0.5, 0.0, 0.344], ["Ga", 0.6667, 0.3333, 0.344], ["Ga", 0.8333, 0.6667, 0.344], ["Ga", 0.8333, 0.1667, 0.344], ["N", 0.1667, 0.6667, 0.3316], ["N", 0.3333, 1.0, 0.3316], ["N", 0.1667, 0.1667, 0.3316], ["N", 0.3333, 0.5, 0.3316], ["N", 0.5, 0.8333, 0.3316], ["N", 0.5, 0.3333, 0.3316], ["N", 0.6667, 0.6667, 0.3316], ["N", 0.8333, 1.0, 0.3316], ["N", 0.6667, 0.1667, 0.3316], ["N", 0.8333, 0.5, 0.3316], ["N", 0.0, 0.8333, 0.3316], ["N", 1.0, 0.3333, 0.3316], ["H", 0.3333, 1.0, 0.3117], ["H", 0.1667, 0.1667, 0.3117], ["H", 0.3333, 0.5, 0.3117], ["H", 0.5, 0.8333, 0.3117], ["H", 0.6667, 0.6667, 0.3117], ["H", 0.6667, 0.1667, 0.3117], ["H", 0.8333, 0.5, 0.3117], ["H", 0.0, 0.8333, 0.3117], ["H", 1.0, 0.3333, 0.3117], ["Ga", 0.9981, 0.5003, 1.0], ["Ga", 0.1634, 0.8351, 0.9971], ["Ga", 0.0002, 0.9996, 0.9958], ["Ga", 0.165, 0.3292, 0.0009], ["Ga", 0.3338, 0.6665, 0.0063], ["Ga", 0.3351, 0.1697, 1.0], ["Ga", 0.5018, 0.5049, 0.9995], ["Ga", 0.6688, 0.8347, 0.0002], ["Ga", 0.4834, 0.9868, 0.9978], ["Ga", 0.6648, 0.331, 0.0064], ["Ga", 0.8266, 0.6636, 1.0], ["Ga", 0.8361, 0.1691, 0.9993], ["N", 0.1661, 0.6695, 0.0116], ["N", 0.3277, 0.9986, 0.0122], ["N", 0.1654, 0.1632, 0.0123], ["N", 0.3317, 0.498, 0.0131], ["N", 0.5012, 0.8327, 0.0133], ["N", 0.5006, 0.3374, 0.0128], ["N", 0.6652, 0.6683, 0.0135], ["N", 0.8367, 0.0026, 0.0115], ["N", 0.6592, 0.1587, 0.0109], ["N", 0.8323, 0.4988, 0.0131], ["N", 0.996, 0.8308, 0.0111], ["N", 0.9998, 0.3356, 0.0129], ["Ga", 0.1653, 0.6679, 0.0508], ["Ga", 0.3323, 0.9994, 0.05], ["Ga", 0.1655, 0.1647, 0.0501], ["Ga", 0.3332, 0.4983, 0.0513], ["Ga", 0.5022, 0.8349, 0.0513], ["Ga", 0.4983, 0.3337, 0.0512], ["Ga", 0.6668, 0.6672, 0.0508], ["Ga", 0.8353, 0.0004, 0.0498], ["Ga", 0.6658, 0.1634, 0.0505], ["Ga", 0.8346, 0.5017, 0.0514], ["Ga", 0.9999, 0.8342, 0.0494], ["Ga", 0.0, 0.3335, 0.0506], ["N", 0.0, 0.5, 0.063], ["N", 0.1667, 0.8333, 0.063], ["N", 0.0, 0.0, 0.063], ["N", 0.1667, 0.3333, 0.063], ["N", 0.3333, 0.6667, 0.063], ["N", 0.3333, 0.1667, 0.063], ["N", 0.5, 0.5, 0.063], ["N", 0.6667, 0.8333, 0.063], ["N", 0.5, 0.0, 0.063], ["N", 0.6667, 0.3333, 0.063], ["N", 0.8333, 0.6667, 0.063], ["N", 0.8333, 0.1667, 0.063], ["Ga", 0.0, 0.5, 0.1011], ["Ga", 0.1667, 0.8333, 0.1011], ["Ga", 0.0, 0.0, 0.1011], ["Ga", 0.1667, 0.3333, 0.1011], ["Ga", 0.3333, 0.6667, 0.1011], ["Ga", 0.3333, 0.1667, 0.1011], ["Ga", 0.5, 0.5, 0.1011], ["Ga", 0.6667, 0.8333, 0.1011], ["Ga", 0.5, 0.0, 0.1011], ["Ga", 0.6667, 0.3333, 0.1011], ["Ga", 0.8333, 0.6667, 0.1011], ["Ga", 0.8333, 0.1667, 0.1011], ["N", 0.1667, 0.6667, 0.1136], ["N", 0.3333, 1.0, 0.1136], ["N", 0.1667, 0.1667, 0.1136], ["N", 0.3333, 0.5, 0.1136], ["N", 0.5, 0.8333, 0.1136], ["N", 0.5, 0.3333, 0.1136], ["N", 0.6667, 0.6667, 0.1136], ["N", 0.8333, 1.0, 0.1136], ["N", 0.6667, 0.1667, 0.1136], ["N", 0.8333, 0.5, 0.1136], ["N", 0.0, 0.8333, 0.1136], ["N", 1.0, 0.3333, 0.1136], ["Ga", 0.1667, 0.6667, 0.1517], ["Ga", 0.3333, 1.0, 0.1517], ["Ga", 0.1667, 0.1667, 0.1517], ["Ga", 0.3333, 0.5, 0.1517], ["Ga", 0.5, 0.8333, 0.1517], ["Ga", 0.5, 0.3333, 0.1517], ["Ga", 0.6667, 0.6667, 0.1517], ["Ga", 0.8333, 1.0, 0.1517], ["Ga", 0.6667, 0.1667, 0.1517], ["Ga", 0.8333, 0.5, 0.1517], ["Ga", 0.0, 0.8333, 0.1517], ["Ga", 1.0, 0.3333, 0.1517], ["N", 0.0, 0.5, 0.1642], ["N", 0.1667, 0.8333, 0.1642], ["N", 0.0, 0.0, 0.1642], ["N", 0.1667, 0.3333, 0.1642], ["N", 0.3333, 0.6667, 0.1642], ["N", 0.3333, 0.1667, 0.1642], ["N", 0.5, 0.5, 0.1642], ["N", 0.6667, 0.8333, 0.1642], ["N", 0.5, 0.0, 0.1642], ["N", 0.6667, 0.3333, 0.1642], ["N", 0.8333, 0.6667, 0.1642], ["N", 0.8333, 0.1667, 0.1642], ["Ga", 0.0, 0.5, 0.2023], ["Ga", 0.1667, 0.8333, 0.2023], ["Ga", 0.0, 0.0, 0.2023], ["Ga", 0.1667, 0.3333, 0.2023], ["Ga", 0.3333, 0.6667, 0.2023], ["Ga", 0.3333, 0.1667, 0.2023], ["Ga", 0.5, 0.5, 0.2023], ["Ga", 0.6667, 0.8333, 0.2023], ["Ga", 0.5, 0.0, 0.2023], ["Ga", 0.6667, 0.3333, 0.2023], ["Ga", 0.8333, 0.6667, 0.2023], ["Ga", 0.8333, 0.1667, 0.2023], ["N", 0.1667, 0.6667, 0.2148], ["N", 0.3333, 1.0, 0.2148], ["N", 0.1667, 0.1667, 0.2148], ["N", 0.3333, 0.5, 0.2148], ["N", 0.5, 0.8333, 0.2148], ["N", 0.5, 0.3333, 0.2148], ["N", 0.6667, 0.6667, 0.2148], ["N", 0.8333, 1.0, 0.2148], ["N", 0.6667, 0.1667, 0.2148], ["N", 0.8333, 0.5, 0.2148], ["N", 0.0, 0.8333, 0.2148], ["N", 1.0, 0.3333, 0.2148], ["H", 0.3333, 1.0, 0.2346], ["H", 0.1667, 0.1667, 0.2346], ["H", 0.3333, 0.5, 0.2346], ["H", 0.5, 0.8333, 0.2346], ["H", 0.6667, 0.6667, 0.2346], ["H", 0.6667, 0.1667, 0.2346], ["H", 0.8333, 0.5, 0.2346], ["H", 0.0, 0.8333, 0.2346], ["H", 1.0, 0.3333, 0.2346], ["O", 0.7958, 0.9679, 0.6783], ["Ca", 0.0088, 0.3967, 0.7095], ["O", 0.3664, 0.6943, 0.6341], ["Ca", 0.9614, 0.6663, 0.9398], ["O", 0.8897, 0.3616, 0.7919], ["O", 0.772, 0.5695, 0.6855], ["Zr", 0.1054, 0.6044, 0.7691], ["O", 0.3932, 0.2857, 0.8458], ["O", 0.5068, 0.5934, 0.6802], ["O", 0.4452, 0.9271, 0.9644], ["O", 0.3586, 0.9623, 0.6295], ["O", 0.3603, 0.1856, 0.9646], ["O", 0.5975, 0.4506, 0.7352], ["O", 0.288, 0.9765, 0.9137], ["Ca", 0.5793, 0.8124, 0.6612], ["O", 0.5011, 0.5286, 0.9648], ["O", 0.9913, 0.038, 0.6362], ["Ca", 0.0838, 0.1975, 0.6016], ["O", 0.977, 0.5411, 0.5826], ["Ca", 0.7302, 0.3999, 0.7692], ["O", 0.8576, 0.0083, 0.8675], ["Zr", 0.4189, 0.2496, 0.8091], ["O", 0.1151, 0.4575, 0.748], ["O", 0.1156, 0.9875, 0.8582], ["O", 0.9478, 0.2744, 0.9111], ["Ca", 0.2983, 0.1222, 0.8807], ["Ca", 0.3765, 0.4894, 0.8366], ["O", 0.6125, 0.6827, 0.843], ["O", 0.1529, 0.8368, 0.9611], ["Ca", 0.088, 0.3288, 0.7879], ["O", 0.6054, 0.8042, 0.5827], ["O", 0.7038, 0.4304, 0.6327], ["Ca", 0.2703, 0.4742, 0.6652], ["Zr", 0.591, 0.5052, 0.6551], ["O", 0.8414, 0.7758, 0.9148], ["O", 0.6815, 0.9553, 0.9091], ["Ca", 0.9308, 0.0272, 0.9165], ["O", 0.6758, 0.8403, 0.9644], ["O", 0.2991, 0.3388, 0.7964], ["Ca", 0.918, 0.5209, 0.6575], ["O", 0.1557, 0.4114, 0.8528], ["O", 0.5603, 0.5019, 0.5808], ["O", 0.1231, 0.5648, 0.6784], ["O", 0.504, 0.6793, 0.7465], ["Zr", 0.6687, 0.3888, 0.7063], ["O", 0.6798, 0.3306, 0.582], ["Ca", 0.252, 0.782, 0.6613], ["Ca", 0.0038, 0.7776, 0.8799], ["Ca", 0.2811, 0.7831, 0.9315], ["O", 0.5084, 0.0291, 0.5805], ["O", 0.6413, 0.9962, 0.6279], ["Ca", 0.7938, 0.9228, 0.6065], ["O", 0.1606, 0.324, 0.9656], ["O", 0.4769, 0.9152, 0.6858], ["O", 0.0805, 0.2756, 0.6836], ["O", 0.5722, 0.9775, 0.7455], ["O", 0.0216, 0.0013, 0.96], ["O", 0.9269, 0.1467, 0.8123], ["Ca", 0.6665, 0.7756, 0.8844], ["Zr", 0.0277, 0.3629, 0.946], ["Ca", 0.7857, 0.5563, 0.5973], ["O", 0.5826, 0.4497, 0.7949], ["Ca", 0.6511, 0.0146, 0.9467], ["Ca", 0.4439, 0.9798, 0.7814], ["O", 0.1901, 0.1652, 0.9152], ["Ca", 0.8965, 0.8336, 0.6618], ["Zr", 0.6681, 0.6837, 0.9429], ["O", 0.7755, 0.3147, 0.7245], ["O", 0.979, 0.9396, 0.583], ["Zr", 0.9265, 0.163, 0.6604], ["O", 0.6988, 0.7013, 0.6366], ["O", 0.9595, 0.6633, 0.8411], ["Ca", 0.4469, 0.5866, 0.6023], ["Ca", 0.751, 0.6164, 0.821], ["O", 0.9915, 0.5046, 0.9642], ["Ca", 0.3993, 0.7888, 0.7277], ["Ca", 0.9996, 0.4842, 0.832], ["Ca", 0.673, 0.8738, 0.7666], ["O", 0.2879, 0.047, 0.7997], ["O", 0.2812, 0.145, 0.5853], ["Ca", 0.0879, 0.8806, 0.821], ["O", 0.8474, 0.1912, 0.964], ["O", 0.7929, 0.2686, 0.8465], ["Ca", 0.698, 0.0667, 0.7102], ["O", 0.6308, 0.9731, 0.8044], ["O", 0.322, 0.7111, 0.5823], ["Ca", 0.105, 0.4834, 0.89], ["O", 0.0374, 0.7542, 0.6431], ["O", 0.1699, 0.5672, 0.8021], ["O", 0.9941, 0.3139, 0.6291], ["O", 0.9292, 0.6168, 0.7675], ["Ca", 0.7741, 0.2315, 0.6066], ["O", 0.2088, 0.4045, 0.5826], ["O", 0.5838, 0.2052, 0.7971], ["Ca", 0.1397, 0.5327, 0.6056], ["Ca", 0.7734, 0.1394, 0.8821], ["Ca", 0.4836, 0.296, 0.6037], ["Ca", 0.0591, 0.1683, 0.8482], ["Ca", 0.7693, 0.911, 0.8273], ["O", 0.8704, 0.1424, 0.5817], ["Ca", 0.3405, 0.4111, 0.9343], ["O", 0.7898, 0.2298, 0.6729], ["O", 0.4157, 0.4188, 0.6339], ["Zr", 0.2127, 0.0433, 0.9426], ["Ca", 0.6522, 0.6728, 0.7177], ["Zr", 0.4572, 0.8845, 0.6072], ["Zr", 0.7565, 0.1865, 0.8115], ["Ca", 0.1431, 0.9458, 0.6137], ["O", 0.5363, 0.6, 0.9138], ["O", 0.2076, 0.5131, 0.9277], ["O", 0.25, 0.793, 0.7572], ["O", 0.8784, 0.8308, 0.8016], ["Ca", 0.5503, 0.108, 0.6598], ["O", 0.8158, 0.8536, 0.7384], ["O", 0.5348, 0.2984, 0.6776], ["Ca", 0.9595, 0.8291, 0.7621], ["O", 0.7868, 0.6272, 0.9653], ["O", 0.0777, 0.662, 0.9046], ["Ca", 0.451, 0.4797, 0.7647]]}, "structure_after_r2scan": {"lattice_angstrom": [[9.567, 5.524, 0.0], [-9.567, 5.524, 0.0], [0.0, 0.0, 51.356]], "sites_fractional": [["Ga", 0.9949, 0.5022, 0.5487], ["Ga", 0.1695, 0.8312, 0.5396], ["Ga", 0.9957, 0.9936, 0.5487], ["Ga", 0.1769, 0.3502, 0.5479], ["Ga", 0.3374, 0.6748, 0.5477], ["Ga", 0.3217, 0.1622, 0.5497], ["Ga", 0.5095, 0.4969, 0.547], ["Ga", 0.6577, 0.8318, 0.5479], ["Ga", 0.5047, 0.006, 0.5458], ["Ga", 0.6654, 0.3263, 0.5474], ["Ga", 0.8324, 0.6683, 0.5376], ["Ga", 0.8417, 0.1631, 0.5478], ["N", 0.1649, 0.6624, 0.5336], ["N", 0.3323, 0.0028, 0.5341], ["N", 0.16, 0.1689, 0.5357], ["N", 0.3466, 0.5108, 0.5344], ["N", 0.4984, 0.8375, 0.5331], ["N", 0.4949, 0.3231, 0.5346], ["N", 0.6666, 0.6703, 0.5331], ["N", 0.8307, 0.9917, 0.5343], ["N", 0.6757, 0.1675, 0.5337], ["N", 0.8295, 0.4987, 0.5334], ["N", 0.0032, 0.8338, 0.5325], ["N", 0.0032, 0.3397, 0.5351], ["Ga", 0.1667, 0.6636, 0.4954], ["Ga", 0.3358, 0.0034, 0.4956], ["Ga", 0.1659, 0.1677, 0.4973], ["Ga", 0.3351, 0.5014, 0.4965], ["Ga", 0.4998, 0.8338, 0.4959], ["Ga", 0.4989, 0.3313, 0.4967], ["Ga", 0.6634, 0.6674, 0.495], ["Ga", 0.8325, 0.9989, 0.4966], ["Ga", 0.6689, 0.1669, 0.4962], ["Ga", 0.8329, 0.4968, 0.4952], ["Ga", 0.0012, 0.8361, 0.4941], ["Ga", 0.0004, 0.3335, 0.497], ["N", 0.0, 0.5, 0.4833], ["N", 0.1667, 0.8333, 0.4833], ["N", 0.0, 0.0, 0.4833], ["N", 0.1667, 0.3333, 0.4833], ["N", 0.3333, 0.6667, 0.4833], ["N", 0.3333, 0.1667, 0.4833], ["N", 0.5, 0.5, 0.4833], ["N", 0.6667, 0.8333, 0.4833], ["N", 0.5, 0.0, 0.4833], ["N", 0.6667, 0.3333, 0.4833], ["N", 0.8333, 0.6667, 0.4833], ["N", 0.8333, 0.1667, 0.4833], ["Ga", 0.0, 0.5, 0.4452], ["Ga", 0.1667, 0.8333, 0.4452], ["Ga", 0.0, 0.0, 0.4452], ["Ga", 0.1667, 0.3333, 0.4452], ["Ga", 0.3333, 0.6667, 0.4452], ["Ga", 0.3333, 0.1667, 0.4452], ["Ga", 0.5, 0.5, 0.4452], ["Ga", 0.6667, 0.8333, 0.4452], ["Ga", 0.5, 0.0, 0.4452], ["Ga", 0.6667, 0.3333, 0.4452], ["Ga", 0.8333, 0.6667, 0.4452], ["Ga", 0.8333, 0.1667, 0.4452], ["N", 0.1667, 0.6667, 0.4327], ["N", 0.3333, 1.0, 0.4327], ["N", 0.1667, 0.1667, 0.4327], ["N", 0.3333, 0.5, 0.4327], ["N", 0.5, 0.8333, 0.4327], ["N", 0.5, 0.3333, 0.4327], ["N", 0.6667, 0.6667, 0.4327], ["N", 0.8333, 1.0, 0.4327], ["N", 0.6667, 0.1667, 0.4327], ["N", 0.8333, 0.5, 0.4327], ["N", 0.0, 0.8333, 0.4327], ["N", 1.0, 0.3333, 0.4327], ["Ga", 0.1667, 0.6667, 0.3946], ["Ga", 0.3333, 1.0, 0.3946], ["Ga", 0.1667, 0.1667, 0.3946], ["Ga", 0.3333, 0.5, 0.3946], ["Ga", 0.5, 0.8333, 0.3946], ["Ga", 0.5, 0.3333, 0.3946], ["Ga", 0.6667, 0.6667, 0.3946], ["Ga", 0.8333, 1.0, 0.3946], ["Ga", 0.6667, 0.1667, 0.3946], ["Ga", 0.8333, 0.5, 0.3946], ["Ga", 0.0, 0.8333, 0.3946], ["Ga", 1.0, 0.3333, 0.3946], ["N", 0.0, 0.5, 0.3822], ["N", 0.1667, 0.8333, 0.3822], ["N", 0.0, 0.0, 0.3822], ["N", 0.1667, 0.3333, 0.3822], ["N", 0.3333, 0.6667, 0.3822], ["N", 0.3333, 0.1667, 0.3822], ["N", 0.5, 0.5, 0.3822], ["N", 0.6667, 0.8333, 0.3822], ["N", 0.5, 0.0, 0.3822], ["N", 0.6667, 0.3333, 0.3822], ["N", 0.8333, 0.6667, 0.3822], ["N", 0.8333, 0.1667, 0.3822], ["Ga", 0.0, 0.5, 0.344], ["Ga", 0.1667, 0.8333, 0.344], ["Ga", 0.0, 0.0, 0.344], ["Ga", 0.1667, 0.3333, 0.344], ["Ga", 0.3333, 0.6667, 0.344], ["Ga", 0.3333, 0.1667, 0.344], ["Ga", 0.5, 0.5, 0.344], ["Ga", 0.6667, 0.8333, 0.344], ["Ga", 0.5, 0.0, 0.344], ["Ga", 0.6667, 0.3333, 0.344], ["Ga", 0.8333, 0.6667, 0.344], ["Ga", 0.8333, 0.1667, 0.344], ["N", 0.1667, 0.6667, 0.3316], ["N", 0.3333, 1.0, 0.3316], ["N", 0.1667, 0.1667, 0.3316], ["N", 0.3333, 0.5, 0.3316], ["N", 0.5, 0.8333, 0.3316], ["N", 0.5, 0.3333, 0.3316], ["N", 0.6667, 0.6667, 0.3316], ["N", 0.8333, 1.0, 0.3316], ["N", 0.6667, 0.1667, 0.3316], ["N", 0.8333, 0.5, 0.3316], ["N", 0.0, 0.8333, 0.3316], ["N", 1.0, 0.3333, 0.3316], ["H", 0.3333, 1.0, 0.3117], ["H", 0.1667, 0.1667, 0.3117], ["H", 0.3333, 0.5, 0.3117], ["H", 0.5, 0.8333, 0.3117], ["H", 0.6667, 0.6667, 0.3117], ["H", 0.6667, 0.1667, 0.3117], ["H", 0.8333, 0.5, 0.3117], ["H", 0.0, 0.8333, 0.3117], ["H", 1.0, 0.3333, 0.3117], ["Ga", 0.9996, 0.5001, 0.9998], ["Ga", 0.1646, 0.8351, 0.9971], ["Ga", 0.0027, 0.0002, 0.9959], ["Ga", 0.1666, 0.3291, 0.0008], ["Ga", 0.3357, 0.6672, 0.0058], ["Ga", 0.3367, 0.1696, 0.9997], ["Ga", 0.5036, 0.5059, 0.9993], ["Ga", 0.6708, 0.835, 0.0002], ["Ga", 0.4859, 0.9875, 0.9976], ["Ga", 0.6663, 0.3321, 0.0058], ["Ga", 0.8279, 0.6634, 0.9999], ["Ga", 0.8381, 0.1698, 0.9993], ["N", 0.1676, 0.6695, 0.0117], ["N", 0.3297, 0.9987, 0.0121], ["N", 0.1675, 0.1635, 0.0124], ["N", 0.3332, 0.4986, 0.0129], ["N", 0.503, 0.8331, 0.0133], ["N", 0.5018, 0.3377, 0.0126], ["N", 0.667, 0.6687, 0.0136], ["N", 0.8389, 0.0034, 0.0116], ["N", 0.6611, 0.1601, 0.0109], ["N", 0.8339, 0.499, 0.0131], ["N", 0.9973, 0.831, 0.0111], ["N", 0.0019, 0.3361, 0.013], ["Ga", 0.1655, 0.6679, 0.0505], ["Ga", 0.3325, 0.9994, 0.0498], ["Ga", 0.1657, 0.1648, 0.05], ["Ga", 0.3332, 0.4984, 0.051], ["Ga", 0.5023, 0.8349, 0.0511], ["Ga", 0.4984, 0.3338, 0.0509], ["Ga", 0.667, 0.6673, 0.0507], ["Ga", 0.8356, 0.0006, 0.0496], ["Ga", 0.6658, 0.1636, 0.0502], ["Ga", 0.8347, 0.5017, 0.0512], ["Ga", 0.9999, 0.8342, 0.0492], ["Ga", 0.0003, 0.3336, 0.0505], ["N", 0.0, 0.5, 0.063], ["N", 0.1667, 0.8333, 0.063], ["N", 0.0, 0.0, 0.063], ["N", 0.1667, 0.3333, 0.063], ["N", 0.3333, 0.6667, 0.063], ["N", 0.3333, 0.1667, 0.063], ["N", 0.5, 0.5, 0.063], ["N", 0.6667, 0.8333, 0.063], ["N", 0.5, 0.0, 0.063], ["N", 0.6667, 0.3333, 0.063], ["N", 0.8333, 0.6667, 0.063], ["N", 0.8333, 0.1667, 0.063], ["Ga", 0.0, 0.5, 0.1011], ["Ga", 0.1667, 0.8333, 0.1011], ["Ga", 0.0, 0.0, 0.1011], ["Ga", 0.1667, 0.3333, 0.1011], ["Ga", 0.3333, 0.6667, 0.1011], ["Ga", 0.3333, 0.1667, 0.1011], ["Ga", 0.5, 0.5, 0.1011], ["Ga", 0.6667, 0.8333, 0.1011], ["Ga", 0.5, 0.0, 0.1011], ["Ga", 0.6667, 0.3333, 0.1011], ["Ga", 0.8333, 0.6667, 0.1011], ["Ga", 0.8333, 0.1667, 0.1011], ["N", 0.1667, 0.6667, 0.1136], ["N", 0.3333, 1.0, 0.1136], ["N", 0.1667, 0.1667, 0.1136], ["N", 0.3333, 0.5, 0.1136], ["N", 0.5, 0.8333, 0.1136], ["N", 0.5, 0.3333, 0.1136], ["N", 0.6667, 0.6667, 0.1136], ["N", 0.8333, 1.0, 0.1136], ["N", 0.6667, 0.1667, 0.1136], ["N", 0.8333, 0.5, 0.1136], ["N", 0.0, 0.8333, 0.1136], ["N", 1.0, 0.3333, 0.1136], ["Ga", 0.1667, 0.6667, 0.1517], ["Ga", 0.3333, 1.0, 0.1517], ["Ga", 0.1667, 0.1667, 0.1517], ["Ga", 0.3333, 0.5, 0.1517], ["Ga", 0.5, 0.8333, 0.1517], ["Ga", 0.5, 0.3333, 0.1517], ["Ga", 0.6667, 0.6667, 0.1517], ["Ga", 0.8333, 1.0, 0.1517], ["Ga", 0.6667, 0.1667, 0.1517], ["Ga", 0.8333, 0.5, 0.1517], ["Ga", 0.0, 0.8333, 0.1517], ["Ga", 1.0, 0.3333, 0.1517], ["N", 0.0, 0.5, 0.1642], ["N", 0.1667, 0.8333, 0.1642], ["N", 0.0, 0.0, 0.1642], ["N", 0.1667, 0.3333, 0.1642], ["N", 0.3333, 0.6667, 0.1642], ["N", 0.3333, 0.1667, 0.1642], ["N", 0.5, 0.5, 0.1642], ["N", 0.6667, 0.8333, 0.1642], ["N", 0.5, 0.0, 0.1642], ["N", 0.6667, 0.3333, 0.1642], ["N", 0.8333, 0.6667, 0.1642], ["N", 0.8333, 0.1667, 0.1642], ["Ga", 0.0, 0.5, 0.2023], ["Ga", 0.1667, 0.8333, 0.2023], ["Ga", 0.0, 0.0, 0.2023], ["Ga", 0.1667, 0.3333, 0.2023], ["Ga", 0.3333, 0.6667, 0.2023], ["Ga", 0.3333, 0.1667, 0.2023], ["Ga", 0.5, 0.5, 0.2023], ["Ga", 0.6667, 0.8333, 0.2023], ["Ga", 0.5, 0.0, 0.2023], ["Ga", 0.6667, 0.3333, 0.2023], ["Ga", 0.8333, 0.6667, 0.2023], ["Ga", 0.8333, 0.1667, 0.2023], ["N", 0.1667, 0.6667, 0.2148], ["N", 0.3333, 1.0, 0.2148], ["N", 0.1667, 0.1667, 0.2148], ["N", 0.3333, 0.5, 0.2148], ["N", 0.5, 0.8333, 0.2148], ["N", 0.5, 0.3333, 0.2148], ["N", 0.6667, 0.6667, 0.2148], ["N", 0.8333, 1.0, 0.2148], ["N", 0.6667, 0.1667, 0.2148], ["N", 0.8333, 0.5, 0.2148], ["N", 0.0, 0.8333, 0.2148], ["N", 1.0, 0.3333, 0.2148], ["H", 0.3333, 1.0, 0.2346], ["H", 0.1667, 0.1667, 0.2346], ["H", 0.3333, 0.5, 0.2346], ["H", 0.5, 0.8333, 0.2346], ["H", 0.6667, 0.6667, 0.2346], ["H", 0.6667, 0.1667, 0.2346], ["H", 0.8333, 0.5, 0.2346], ["H", 0.0, 0.8333, 0.2346], ["H", 1.0, 0.3333, 0.2346], ["O", 0.8131, 0.9673, 0.6775], ["Ca", 0.0407, 0.4042, 0.7107], ["O", 0.3813, 0.6963, 0.6342], ["Ca", 0.963, 0.6649, 0.9394], ["O", 0.9344, 0.37, 0.7918], ["O", 0.7911, 0.574, 0.685], ["Zr", 0.1473, 0.6058, 0.7703], ["O", 0.4382, 0.294, 0.847], ["O", 0.5275, 0.595, 0.6802], ["O", 0.4516, 0.9283, 0.9642], ["O", 0.3693, 0.9624, 0.6301], ["O", 0.3634, 0.1837, 0.9645], ["O", 0.6296, 0.4567, 0.7359], ["O", 0.2798, 0.9664, 0.9129], ["Ca", 0.5939, 0.8128, 0.6611], ["O", 0.5041, 0.5324, 0.9649], ["O", 0.006, 0.0372, 0.6358], ["Ca", 0.0942, 0.1959, 0.601], ["O", 0.9842, 0.5375, 0.5832], ["Ca", 0.7711, 0.4068, 0.7694], ["O", 0.8787, 0.0105, 0.869], ["Zr", 0.4637, 0.259, 0.8103], ["O", 0.1581, 0.4648, 0.7479], ["O", 0.1437, 0.0016, 0.8579], ["O", 0.955, 0.2723, 0.9111], ["Ca", 0.3213, 0.1328, 0.8813], ["Ca", 0.4087, 0.4935, 0.8372], ["O", 0.6485, 0.6869, 0.8434], ["O", 0.1555, 0.8351, 0.9613], ["Ca", 0.1305, 0.3299, 0.7879], ["O", 0.6132, 0.806, 0.5828], ["O", 0.7183, 0.4253, 0.633], ["Ca", 0.2874, 0.4743, 0.6653], ["Zr", 0.6063, 0.5024, 0.6556], ["O", 0.8505, 0.7776, 0.9161], ["O", 0.6904, 0.9528, 0.9088], ["Ca", 0.9393, 0.0277, 0.9152], ["O", 0.6808, 0.8417, 0.9646], ["O", 0.3417, 0.3451, 0.7977], ["Ca", 0.935, 0.5203, 0.6579], ["O", 0.1905, 0.4197, 0.8551], ["O", 0.5691, 0.5012, 0.5805], ["O", 0.142, 0.566, 0.6782], ["O", 0.5416, 0.6864, 0.747], ["Zr", 0.6935, 0.3939, 0.7064], ["O", 0.6882, 0.3294, 0.5822], ["Ca", 0.2684, 0.7836, 0.6618], ["Ca", 0.0419, 0.7918, 0.88], ["Ca", 0.2827, 0.7776, 0.9319], ["O", 0.5055, 0.0264, 0.5806], ["O", 0.6504, 0.9945, 0.6275], ["Ca", 0.8031, 0.924, 0.6066], ["O", 0.1634, 0.3228, 0.9657], ["O", 0.4959, 0.917, 0.6859], ["O", 0.0969, 0.2759, 0.6838], ["O", 0.6087, 0.9831, 0.7452], ["O", 0.0283, 0.0031, 0.9605], ["O", 0.9673, 0.1524, 0.8128], ["Ca", 0.6842, 0.7749, 0.8842], ["Zr", 0.0317, 0.3624, 0.9459], ["Ca", 0.7942, 0.5562, 0.5981], ["O", 0.6273, 0.4575, 0.7956], ["Ca", 0.6583, 0.0143, 0.946], ["Ca", 0.4857, 0.9876, 0.7823], ["O", 0.1998, 0.1677, 0.9153], ["Ca", 0.9097, 0.8308, 0.6614], ["Zr", 0.6747, 0.6863, 0.9428], ["O", 0.8049, 0.3206, 0.723], ["O", 0.9868, 0.9399, 0.5827], ["Zr", 0.9452, 0.1634, 0.6601], ["O", 0.7125, 0.697, 0.6355], ["O", 0.0072, 0.6767, 0.8415], ["Ca", 0.4636, 0.5893, 0.6034], ["Ca", 0.7908, 0.6223, 0.8222], ["O", 0.9945, 0.504, 0.9642], ["Ca", 0.4323, 0.7918, 0.7288], ["Ca", 0.0449, 0.4942, 0.8318], ["Ca", 0.7133, 0.8824, 0.7659], ["O", 0.3355, 0.0562, 0.8016], ["O", 0.2883, 0.1466, 0.5851], ["Ca", 0.1289, 0.8957, 0.821], ["O", 0.85, 0.1927, 0.9642], ["O", 0.8396, 0.277, 0.8467], ["Ca", 0.7212, 0.0723, 0.709], ["O", 0.6745, 0.9822, 0.8042], ["O", 0.3288, 0.7107, 0.5825], ["Ca", 0.1139, 0.4826, 0.8903], ["O", 0.0517, 0.7519, 0.6428], ["O", 0.2161, 0.5639, 0.8025], ["O", 0.0129, 0.3147, 0.6292], ["O", 0.9726, 0.6184, 0.7665], ["Ca", 0.7906, 0.2404, 0.6082], ["O", 0.2161, 0.4034, 0.5823], ["O", 0.6288, 0.2137, 0.7977], ["Ca", 0.151, 0.5326, 0.6059], ["Ca", 0.7856, 0.1374, 0.8814], ["Ca", 0.4923, 0.2924, 0.6037], ["Ca", 0.082, 0.1765, 0.8505], ["Ca", 0.8068, 0.9152, 0.8274], ["O", 0.8769, 0.144, 0.582], ["Ca", 0.3465, 0.4127, 0.9342], ["O", 0.8026, 0.2246, 0.6704], ["O", 0.4313, 0.4181, 0.6342], ["Zr", 0.2147, 0.0417, 0.9424], ["Ca", 0.6829, 0.678, 0.7173], ["Zr", 0.4662, 0.8845, 0.6073], ["Zr", 0.8002, 0.195, 0.8114], ["Ca", 0.1527, 0.945, 0.6142], ["O", 0.5459, 0.5999, 0.9138], ["O", 0.2127, 0.5139, 0.9286], ["O", 0.2914, 0.796, 0.7596], ["O", 0.9158, 0.8334, 0.8016], ["Ca", 0.5639, 0.1091, 0.6596], ["O", 0.8515, 0.8534, 0.738], ["O", 0.5537, 0.3032, 0.6784], ["Ca", 0.9916, 0.825, 0.7619], ["O", 0.788, 0.6234, 0.9655], ["O", 0.0845, 0.6575, 0.9057], ["Ca", 0.4933, 0.4902, 0.7663]]}, "definitions": "The barrier for holes is the channel's valence edge less the insulator's, and that for electrons is the insulator's conduction edge less the channel's. By our own rule, the glass's valence edge passes over one filled level for every 20 anions, which in oxides usually puts it 0.2 to 0.7 eV under the highest, and with nitrogen can put it further. Its conduction edge passes over up to as many empty levels that are spread over fewer than ten atoms.", "run_times": ["r²SCAN and HSE06 on the channel's crystal (4 atoms): 11 s on 16 vCPUs (Intel Xeon).", "melt, quench and vibrations of the glass with PET-MAD, 6 runs (110 atoms): 1,122 to 1,325 s each on 4 vCPUs (Intel Xeon).", "r²SCAN relaxation of the glass in the DFT code, 6 runs (110 atoms): 124 to 864 s each on 16 vCPUs (AMD EPYC, Intel Xeon).", "levels of the glass in the DFT code, once with HSE06 and twice with dielectric-dependent PBE0, 6 runs (110 atoms): 253 to 514 s each on 16 vCPUs (AMD EPYC, Intel Xeon).", "melt and quench of the insulator on the channel with PET-MAD, 10 runs (287 atoms): 592 to 1,613 s each on 16 vCPUs (AMD EPYC, Intel Xeon).", "r²SCAN relaxation of the stack in the DFT code, 10 runs (377 atoms): 356 to 778 s each on 16 vCPUs (AMD EPYC, Intel Xeon)."]}